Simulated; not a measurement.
{"formula": "C12H18F4O6", "space_group": "P2_12_12", "property": "electric field gradients and quadrupole couplings", "method": {"name": "r²SCAN+rVV10", "program": "dft", "known_error": "In our tests on 74 crystals, 83 quadrupole couplings of various elements lay typically 10% from the measured ones, and within 25% four times in five, though small ones can be far off."}, "notes": ["The gradients are for atoms at rest. Vzz is the tensor's principal value of largest size. A coupling is the size of eQVzz/h, for the isotope's tabulated quadrupole moment Q (Stone, IAEA, INDC(NDS)-0833, 2021). A site's number counts its element's sites in the structure's order.", "Our tests had no ²H. Where water or a CH₃, NH₃ or NH₄ group turns, a measured coupling is an average, and can be far smaller.", "The remaining notes are on the crystal's structure and ground state.", "In a crystal of molecules, the gap in r²SCAN+rVV10 was typically 35 to 45% narrower than by G₀W₀ in our tests."], "caution": "Some of these results are doubtful; see the notes after them.", "structure": {"cell": {"a": 5.083, "b": 18.275, "c": 7.603}, "sites": [["C", "4c", 0.0873, 0.1748, 0.3496], ["C", "4c", 0.0732, 0.3954, 0.0923], ["C", "4c", 0.0992, 0.0933, 0.3924], ["C", "4c", 0.1262, 0.4775, 0.0895], ["C", "4c", 0.0963, 0.8139, 0.1939], ["C", "4c", 0.1819, 0.8491, 0.8991], ["H", "4c", 0.0442, 0.6185, 0.2081], ["H", "4c", 0.0445, 0.621, 0.9785], ["H", "4c", 0.1429, 0.2344, 0.5582], ["H", "4c", 0.0481, 0.8667, 0.7956], ["H", "4c", 0.1812, 0.0598, 0.2869], ["H", "4c", 0.2859, 0.1918, 0.31], ["H", "4c", 0.2453, 0.4916, 0.974], ["H", "4c", 0.2443, 0.4922, 0.2048], ["H", "4c", 0.2733, 0.2914, 0.1184], ["O", "4c", 0.0063, 0.7854, 0.4927], ["O", "4c", 0.0263, 0.8558, 0.0601], ["O", "4c", 0.2194, 0.2718, 0.8038], ["F", "4c", 0.1496, 0.9314, 0.4294], ["F", "4c", 0.2456, 0.0833, 0.54]], "relaxed_in": "r²SCAN+rVV10", "starting_structure": "a measured one from the Crystallography Open Database"}, "values": {"sites": {"C1": {"Vzz_1e21_V_per_m2": 2.77, "asymmetry": 0.44}, "C2": {"Vzz_1e21_V_per_m2": 0.62, "asymmetry": 0.92}, "C3": {"Vzz_1e21_V_per_m2": -5.3, "asymmetry": 0.71}, "C4": {"Vzz_1e21_V_per_m2": -0.48, "asymmetry": 0.26}, "C5": {"Vzz_1e21_V_per_m2": 3.52, "asymmetry": 0.88}, "C6": {"Vzz_1e21_V_per_m2": 5.51, "asymmetry": 0.1}, "H1": {"Vzz_1e21_V_per_m2": 2.72, "asymmetry": 0.03, "isotope": "2H", "quadrupole_coupling_size_MHz": 0.188, "highest_NQR_line_MHz": 0.143}, "H2": {"Vzz_1e21_V_per_m2": 2.76, "asymmetry": 0.03, "isotope": "2H", "quadrupole_coupling_size_MHz": 0.191, "highest_NQR_line_MHz": 0.145}, "H3": {"Vzz_1e21_V_per_m2": 3.61, "asymmetry": 0.16, "isotope": "2H", "quadrupole_coupling_size_MHz": 0.25, "highest_NQR_line_MHz": 0.197}, "H4": {"Vzz_1e21_V_per_m2": 2.71, "asymmetry": 0.08, "isotope": "2H", "quadrupole_coupling_size_MHz": 0.188, "highest_NQR_line_MHz": 0.145}, "H5": {"Vzz_1e21_V_per_m2": 2.6, "asymmetry": 0.05, "isotope": "2H", "quadrupole_coupling_size_MHz": 0.18, "highest_NQR_line_MHz": 0.137}, "H6": {"Vzz_1e21_V_per_m2": 2.51, "asymmetry": 0.05, "isotope": "2H", "quadrupole_coupling_size_MHz": 0.174, "highest_NQR_line_MHz": 0.132}, "H7": {"Vzz_1e21_V_per_m2": 2.75, "asymmetry": 0.02, "isotope": "2H", "quadrupole_coupling_size_MHz": 0.19, "highest_NQR_line_MHz": 0.144}, "H8": {"Vzz_1e21_V_per_m2": 2.69, "asymmetry": 0.03, "isotope": "2H", "quadrupole_coupling_size_MHz": 0.186, "highest_NQR_line_MHz": 0.141}, "H9": {"Vzz_1e21_V_per_m2": 2.79, "asymmetry": 0.09, "isotope": "2H", "quadrupole_coupling_size_MHz": 0.193, "highest_NQR_line_MHz": 0.149}, "O1": {"Vzz_1e21_V_per_m2": 16.7, "asymmetry": 0.98, "isotope": "17O", "quadrupole_coupling_size_MHz": 10.4, "highest_NQR_line_MHz": 2.75}, "O2": {"Vzz_1e21_V_per_m2": 14.8, "asymmetry": 0.29, "Vzz_axis": "at 31° to its shortest bond (to C)", "isotope": "17O", "quadrupole_coupling_size_MHz": 9.16, "highest_NQR_line_MHz": 2.7}, "O3": {"Vzz_1e21_V_per_m2": -14.3, "asymmetry": 0.02, "Vzz_axis": "at 89° to its shortest bond (to C)", "isotope": "17O", "quadrupole_coupling_size_MHz": 8.87, "highest_NQR_line_MHz": 2.66}, "F1": {"Vzz_1e21_V_per_m2": 27.2, "asymmetry": 0.11}, "F2": {"Vzz_1e21_V_per_m2": 27.6, "asymmetry": 0.11}}}, "ground_state": {"method": "r²SCAN+rVV10", "program": "dft", "energy_above_hull_meV_per_atom": 231, "magnetic_order": "none"}, "notes_on_the_results": {"notes": ["By Löwdin's projections, O1's p orbital along the axis of Vzz holds 1.31 electrons, and the two across it 1.79 each on average; O2's p orbital along the axis of Vzz holds 1.29 electrons, and the two across it 1.70 each on average; O3's p orbital along the axis of Vzz holds 1.80 electrons, and the two across it 1.48 each on average. These counts move charge from anions to cations, so they compare only between sites with like neighbours, and to about 0.03 electron. In our tests such counts followed large changes of a gradient, but not always those of about 10%.", "Where the asymmetry is near 1, Vzz's sign and axis say little.", "The remaining notes are on the crystal's structure and ground state.", "Its volume ends 6% smaller than in the measured structure from which it began. The calculation leaves out thermal and zero-point expansion."]}, "run_times": {"this_property": ["r²SCAN+rVV10 single point with electric field gradients (80 atoms, 64 k-points): 89 s on 16 vCPUs (Intel Xeon).", "r²SCAN+rVV10 single point (80 atoms, 64 k-points): 45 s on 16 vCPUs (AMD EPYC).", "Together these used 36 vCPU-minutes."]}}